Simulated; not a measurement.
{"formula": "Ti3Mo3Ga2", "space_group": "Pmm2", "property": "magnetic ground state among collinear orders", "method": {"name": "r²SCAN", "program": "dft", "known_error": "On metals with no moment on V to Ni or in an f shell in our tests, it told rightly whether a magnet has a net moment or is an antiferromagnet in 4 of 7, gave moments to 7 of 18 that have no magnetic order, and made weak magnets' moments several times too large. Its competing phases and elements may have used any of our builds. Put on one zero, their energies agreed within 0.13 meV per atom in nine of ten, but about one magnetic run in fifty ended in another state."}, "notes": ["The moments are spins alone, and a site's is that within a sphere whose radius is about 0.4 of its atom's shortest bond.", "A label such as Ti2 counts that element's sites, in the structure's order."], "caution": "Some of these results are doubtful; see the notes after them.", "structure": {"cell": {"a": 5.037, "b": 5.001, "c": 4.921}, "sites": [["Ti", "1a", 0, 0, 0], ["Ti", "2f", 0.2529, 0.5, 0.2582], ["Mo", "1a", 0, 0, 0.5047], ["Mo", "2h", 0.5, 0.2613, 0.7431], ["Ga", "1b", 0, 0.5, 0.7551], ["Ga", "1c", 0.5, 0, 0.2482]], "relaxed_in": "r²SCAN", "starting_structure": "a calculated one from the Open Quantum Materials Database"}, "values": {"magnetic_order": "antiferromagnetic", "kind_of_order_is_decided_in_this_method": false, "net_moment_μB_per_formula_unit": 0.0, "site_moments_μB": {"Ti2": [0.33, -0.33], "Mo2": [0.05, -0.05]}, "list_of_orders": [{"order": "the ground state's order (spins opposed in none of the Ti2–Ti2 pairs at 2.51 Å, all at 2.53 Å, none at 4.92 Å, none at 5.00 Å and all at 5.04 Å)", "energy_meV_per_magnetic_atom": -5.9}, {"order": "spins opposed in none of the Ti2–Ti2 pairs at 2.51 Å, all at 2.53 Å, none at 4.92 Å, all at 5.00 Å and all at 5.04 Å", "energy_meV_per_magnetic_atom": -2.4}, {"order": "parallel spins", "energy_meV_per_magnetic_atom": -2.3}, {"order": "spins opposed in all of the Ti2–Ti2 pairs at 2.51 Å, none at 2.53 Å, none at 4.92 Å, none at 5.00 Å and all at 5.04 Å (0.2 μB on Ti)", "energy_meV_per_magnetic_atom": -0.8}]}, "ground_state": {"method": "r²SCAN", "program": "dft", "energy_above_hull_meV_per_atom": 106}, "notes_on_the_results": {"notes": ["By their coarse meshes of k-points, the list's energies can be several meV off.", "The magnetic order is undecided, since the lowest states are too close to rank with confidence. One of them has a net moment of 1.0 μB per formula unit, and the values are for another. Spins are parallel out to 2.49 Å, and opposed in all of the Ti2–Ti2 pairs at 2.55 Å. The spins form (100) layers 2.5 Å apart, two up and two down. DFT often gives a metal weak moments that the real one lacks, so this one's may not be real.", "This is the lowest state found from 17 collinear starts. The list's distances and energies, per magnetic atom, are from rougher runs with fewer k-points, on the structure relaxed from parallel spins. With the two compared states relaxed and with the full k-points, this state lies 5.3 meV per magnetic atom below the state that is the list's zero. The atoms that count as magnetic here are 2/3 of the Ti."]}}